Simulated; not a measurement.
{"step": "CH3C(O)CHC(CH2)O* → CH2C(O)CHC(CH2)O* + H*", "face": "Co(0001)", "about": "Part of a network of reactions for the thermal atomic layer deposition of Co on itself. The slab was cut from the crystal at rev-vdW-DF2's lattice (a = 2.478, c = 4.003 Å), and is 6.0 Å thick, with its lowest 50% of atoms held. It's a magnet in rev-vdW-DF2, with up to 1.7 μB on an atom, and the learned potentials that proposed its structures take no spin. In rev-vdW-DF2's tests of this slab with Cl, CO and an adatom, a finer k-mesh than the energies' moved an energy of adsorption by up to 0.02 eV (1.2%), a wider cell (where the site was the same) by 0.01 eV (0.7%), and more held layers by 0.02 eV (0.9%), where the percentages are of those energies' mean size. r²SCAN+rVV10 makes the clean slab a stronger magnet than rev-vdW-DF2 does (1.80 μB an atom against 1.67), and can stand apart on it: counted from CH₄ and H₂, it puts a C atom 0.67 eV higher, against at most 0.13 on the pure metals without spin.", "method": "Plane-wave PAW DFT in our DFT code. rev-vdW-DF2 made the structures and vibrations, from starts that learned potentials proposed, and r²SCAN+rVV10, optB88-vdW and RPBE are single points on those structures. optB88-vdW is close kin to rev-vdW-DF2, so their agreement shows little, and RPBE has no dispersion, so it binds large fragments too weakly. A star marks what is adsorbed. Each fragment is alone in its cell on a clean face, where a film that grows is crowded and rough. Energies are electronic, with no zero-point energy unless they say so. The slab is Co64, with its lowest 32 atoms held, in a cell of 0.85 nm² by 22.5 Å, with a dipole correction. Its k-mesh is 2×2 shifted for structures and 3×3 shifted for energies, which are extrapolated from a Gaussian smearing of 0.2 eV. Each energy had a search for lower electronic states. rev-vdW-DF2's also tested for a magnet, and the other methods have spin only where it found one. Wavenumbers are with the slab held still, so by the reduced mass the stretch of a bond to one of its atoms is too low, by up to about half where that atom is much the lighter. Reactants and products are each at their lowest found, and apart, from runs that aren't among those timed here. Atoms count as bonded within 1.22 times the sum of their covalent radii plus 0.1 Å, and hollows of different stacking aren't told apart.", "search": "The learned potential PET-MAD began 18 scans and 40 guesses with the bonds half made, and refined the lowest, which it also tried at 24 other places. Another learned potential climbed from 32 copies of the lowest tops. DFT tried 2 of the lowest paths, and a lower one may exist. Moves between sites and conformers are taken to be faster than the step. One calculator jumped between all these structures, which is the likely cause of any warning on its trajectory's energy.", "known_errors": ["Against 15 barriers of small molecules on Ru, Rh, Ir and NiAl, derived from measurements (three are those of functionals that match molecular beams, one of them RPBE), the mean absolute error was 0.41 eV (46% of the mean size) in rev-vdW-DF2, 0.50 (55%) in r²SCAN+rVV10, 0.35 (39%) in optB88-vdW and 0.16 (18%) in RPBE. On average rev-vdW-DF2 put the 7 from the gas 0.56 eV (77%) too low, the 5 splittings on the surface 0.29 eV (31%) too low and the 3 recombinations 0.28 eV (22%) too high. In rev-vdW-DF2, 29 differences between them of over 0.2 eV (0.87 on average) were 58% off, and 86% had the right sign. So rev-vdW-DF2 missed our pass mark (0.2 eV and 25%, with differences under 50% off and 85% right in sign). RPBE met it. Trends between faces are barely tested. No measured case had a halogen, a precursor or a large ligand, or was on Mo or a silicide.", "A random 162 steps were searched again on PET-MAD alone, about three times as hard and from another seed. In rev-vdW-DF2 its top was over 0.1 eV lower (about 14% of a typical barrier) in 24, and that much higher in 11. Only 10 of the lower ones were converged saddles that lead to the products, and those were at most 0.5 eV lower.", "As a test of the program alone, VASP made r²SCAN+rVV10 single points on the same structures for 1099 steps of smaller fragments without spin. Its barriers differed from our DFT code's by a mean 0.004 eV (0.6% of their mean size), and by at most 0.03."], "outcome": "The top is a saddle that was converged on DFT's forces, with a negative curvature along its mode. DFT relaxations from its two sides gave the structures before and after it. Those could stop at 0.05 eV/Å, so either may be a shelf and no true minimum.", "top_above_the_reactants_eV": {"rev-vdW-DF2": 0.78, "r²SCAN+rVV10": 0.96, "optB88-vdW": 0.84, "RPBE": 0.9, "range": "0.18 eV, 21% of their mean size (0.18 eV without RPBE)"}, "reaction_energy_eV": {"rev-vdW-DF2": -0.13, "r²SCAN+rVV10": -0.29, "optB88-vdW": -0.01, "RPBE": 0.14, "range": "0.43 eV, 302% of their mean size (0.28 eV without RPBE)", "signs": "differ, but only by RPBE's"}, "rates": {"about": "By transition-state theory, at kT/h over the highest in free energy of the top and the two sides, with no tunnelling, diffusion or count of equivalent paths. Where two fragments meet, a constant is per site, and is to be multiplied by both coverages. The adsorbate's atoms vibrate harmonically on a rigid slab, with imaginary modes and those under 50 cm⁻¹ raised to that, which understates the entropy of what is loosely bound.", "°C": [200, 300, 400], "forward": {"rev-vdW-DF2_zero_point_change_to_the_top_eV": -0.15, "rev-vdW-DF2_prefactor_over_the_top_at_300_°C_per_s": "6.8e+12", "log10_rate_constant_per_s": {"rev-vdW-DF2": [6.0, 7.2, 8.1], "r²SCAN+rVV10": [4.1, 5.7, 6.8], "optB88-vdW": [5.4, 6.7, 7.7], "RPBE": [4.7, 6.2, 7.2], "range": [1.9, 1.5, 1.3], "range_without_RPBE": [1.9, 1.5, 1.3]}}, "backward": {"rev-vdW-DF2_zero_point_change_to_the_top_eV": -0.01, "rev-vdW-DF2_prefactor_over_the_top_at_300_°C_per_s": "3.1e+13", "log10_rate_constant_per_s": {"rev-vdW-DF2": [3.8, 5.6, 6.8], "r²SCAN+rVV10": [0.3, 2.7, 4.3], "optB88-vdW": [4.4, 6.1, 7.2], "RPBE": [5.4, 6.9, 7.9], "range": [5.1, 4.2, 3.6], "range_without_RPBE": [4.1, 3.4, 2.9]}}}, "in_rev-vdW-DF2": {"apart": {"CH3C(O)CHC(CH2)O*": "C to 2 Co; C to 1 Co (×3); O to 2 Co (×2)", "CH2C(O)CHC(CH2)O*": "C to 2 Co (×2); C to 1 Co (×2); O to 2 Co (×2)", "H*": "H to 3 Co"}, "along_the_path": {"before": {"eV_against_the_top_on_the_structures_mesh": -0.68, "parting_C9–H12_Å": 1.1, "bonded": "C to 1 Co (×3); O to 2 Co; O to 1 Co"}, "top": {"eV_against_the_top_on_the_structures_mesh": 0.0, "parting_C9–H12_Å": 1.51, "bonded": "C to 1 Co (×4); O to 2 Co; H to 1 Co; O to 1 Co"}, "after": {"eV_against_the_top_on_the_structures_mesh": -0.47, "parting_C9–H12_Å": 2.37, "bonded": "C to 1 Co (×4); O to 2 Co; H to 3 Co; O to 1 Co"}}, "at_the_top": {"bonds_to_the_slab_Å": {"C1–Co(s)": [2.09], "C4–Co(s)": [2.04], "O5–Co(s)": [1.99, 2.22], "C6–Co(s)": [2.07], "C9–Co(s)": [2.17], "H12–Co(s)": [1.56], "O13–Co(s)": [1.93]}, "own_bonds_Å": {"C1–C4": 1.45, "C4–O5": 1.36, "C4–C6": 1.48, "C6–C8": 1.46, "C8–C9": 1.48, "C8–O13": 1.32}, "bader_charge_e": -1.33, "bader_charges_e": {"C1": -0.22, "C4": 0.47, "O5": -1.05, "C6": -0.14, "C8": 0.61, "C9": -0.13, "O13": -1.08}, "work_function_eV": {"clean": 5.21, "with_it": 4.49}, "d_band_centre_of_the_bonded_atoms_when_clean_eV": -1.39, "moment_of_the_cell_μB": {"clean": 106.89, "with_it": 105.31}, "largest_move_of_a_slab_atom_Å": 0.16, "wavenumbers_cm-1": "955i 89 105 126 228 241 279 292 307 336 360 388 406 515 566 591 628 728 736 826 859 892 915 965 1044 1087 1114 1189 1243 1295 1342 1360 1398 1735 2921 2982 3037 3056 3058", "structure_Å": "C1 0.00 0.00 1.89; H2 0.93 0.51 2.21; H3 -0.92 0.42 2.31; C4 0.12 -1.44 1.85; O5 1.38 -1.94 1.72; C6 -0.95 -2.44 2.02; H7 -0.65 -3.37 2.51; C8 -2.37 -2.10 2.02; C9 -3.42 -3.10 2.30; H10 -4.21 -2.66 2.93; H11 -3.05 -4.05 2.70; H12 -4.44 -3.68 1.36; O13 -2.74 -0.84 1.92; Co(s) -0.06 -0.76 -0.06; Co(s) 1.29 -3.02 0.05; Co(s) 2.47 -0.89 0.09; Co(s) -1.23 -2.98 0.03; Co(s) -3.70 -3.03 0.15; Co(s) -2.57 -0.78 0.00"}}, "run_times": ["a search for a fragment's poses with the learned potential PET-MAD (77 atoms): 646 s on 16 vCPUs (Intel Xeon).", "a search for a step's saddles with the learned potential PET-MAD (77 atoms): 1,357 s on 16 vCPUs (AMD EPYC).", "rev-vdW-DF2 search for a saddle and its ends in our DFT code, with the learned potential PET-MAD choosing the steps (77 atoms): 1,218 s on 16 vCPUs (Intel Xeon).", "rev-vdW-DF2 relaxation of a slab in our DFT code (64 atoms): 82 s on 16 vCPUs (Intel Xeon).", "rev-vdW-DF2 single point on a slab in our DFT code, with a search for lower electronic states, 3 runs (64 to 77 atoms): 138 to 294 s each on 16 vCPUs (AMD EPYC, Intel Xeon).", "r²SCAN+rVV10 single point on a slab in our DFT code, with a search for lower electronic states, 2 runs (64 to 77 atoms): 241 to 465 s each on 16 vCPUs (AMD EPYC, Intel Xeon).", "optB88-vdW single point on a slab in our DFT code, with a search for lower electronic states, 2 runs (64 to 77 atoms): 130 to 277 s each on 16 vCPUs (AMD EPYC, Intel Xeon).", "RPBE single point on a slab in our DFT code, with a search for lower electronic states, 2 runs (64 to 77 atoms): 124 to 442 s each on 16 vCPUs (AMD EPYC, Intel Xeon).", "searches for saddles and their ends with a learned potential, and not DFT (77 atoms): 20 s on one shared H100.", "rev-vdW-DF2 force constants of an adsorbate by finite differences in our DFT code, 3 runs (77 atoms): 378 to 1,316 s each on 16 vCPUs (AMD EPYC, Intel Xeon)."]}